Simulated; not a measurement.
{"material": "amorphous SiO₂/largely crystalline HfO₂ with an oxide layer of 50% Dy and 50% Ti", "family": "dipole layers between amorphous silica and largely crystalline hafnia", "design": {"dopant": "Dy", "codopant": "Ti", "share": 50}, "added_cations_1e14_per_cm2": {"Dy": 3.63, "Ti": 3.63}, "method": "Learned potentials made this structure. NEP89 quenched the two films, and PET-MAD relaxed them, and then, with every mass set to 25 u, melted the middle of the stack at 5000 K, held it at 3200 K for 4.5 ps, cooled it to 1400 K in 9 ps and then to 100 K, and relaxed it. r²SCAN in our DFT code at 500 eV (PAW, Γ point, dipole correction) then relaxed it for up to 12 steps, towards 0.12 eV/Å. Atoms tagged 0 stayed where the potentials put them, and those tagged 2 moved as one body. The undoped stacks' and crystalline oxides' values were calculated beforehand in our DFT code, with the same PAW files. A threshold shift is the vacuum step of a blank, which is the same stack with a layer of HfO₂, less this stack's. The learned potential is poor for open 4f shells, so it melted Y in place of Dy, and only the DFT relaxation tells the two apart. There Dy is trivalent, with its 4f electrons held in the core, so their levels are left out of the gap.", "check_against_measurements": "This method missed its check: for six elements, differences between mean shifts were 0.32 V off, where 0.25 was allowed and predicting no change gives 0.44. That supports a large change's direction, and not its size. The other quantities are unchecked. Measured with Dy alone, in other stacks: about −0.25 V from a 1 nm cap, of which an unknown share reached the interface (Van Elshocht et al., Journal of Vacuum Science and Technology B 27, 209, 2009). Measured with Ti alone, in other stacks: about +0.25 V for 1 nm of its oxide (Maeng et al., Applied Physics Letters 96, 082905, 2010).", "limits": "There is no silicon channel, gate metal or fixed charge, and the layer was put at the interface by hand. The potentials have no explicit long-range electrostatics. PET-MAD's energies favour large dipoles more than r²SCAN's do, so it probably exaggerates differences between layers. The slab's free faces can set its gap. The melt's height is fixed by an assumed volume for each oxide, which the added thickness mostly repeats.", "note": "This is one small glass. Its step scatters from glass to glass by 0.6 to 1.2 V, depending on the layer, so only the mean of many is a prediction. A state's shares are as our DFT code divides it among the atoms, and another division would give other shares.", "caution": "Some of these results are doubtful; see the notes after them.", "zero_of_the_shifts": "The blank only adds HfO₂ to HfO₂, which should shift nothing, yet its vacuum step lies 0.26 ± 0.05 V from that of the stack with no layer, for an unknown cause. So the zero of these shifts is unsure by about that much, and those from the blank were mostly more negative than the measured ones. This layer's mean shift is negative from the blank and positive from the stack with no layer, so the calculation doesn't show which way it moves a threshold.", "threshold_shift_of_all_cells_V": {"mean": -0.219, "standard_error": 0.068, "cells": 127, "mean_from_the_stack_with_no_layer": 0.053}, "r2SCAN": {"vacuum_step_hafnia_less_silica_eV": -1.623, "slab_gap_eV": 3.021, "highest_filled_state_shares": {"O": 0.95, "Si": 0.04, "Hf": 0.0, "Dy": 0.01, "Ti": 0.0}, "lowest_empty_state_shares": {"O": 0.2, "Si": 0.0, "Hf": 0.04, "Dy": 0.0, "Ti": 0.75}, "threshold_shift_V": -0.218, "largest_force_left_eV_per_angstrom": 0.116, "dopants": {"Dy": {"effective_coordination_number": 5.26, "oxygen_bond_angstrom": 2.238, "share_of_its_oxygens_on_Si": 0.5, "share_of_its_oxygens_on_Hf": 0.56}, "Ti": {"effective_coordination_number": 4.23, "oxygen_bond_angstrom": 1.859, "share_of_its_oxygens_on_Si": 0.21, "share_of_its_oxygens_on_Hf": 0.79}}, "Si_O_Si_bridges": 39, "oxygens_on_one_Si": 18, "O_O_bonds": 0}, "structure_from_the_learned_potentials": {"cell_angstrom": [10.5, 10.5, 29.0], "elements": "O Si O Si O O Si Si O Si O Si O O O O Si O O O O Si Si O O O Si O O O O O Si O O O O Si O O O O Si O O Si Si Si O O O Si O O Si O O O O O O Si Si O O O O O Si Si Si Si O Hf O O Hf O O O Hf Hf O O O Hf O Hf O Hf O O Hf O O O O Hf O O O O O Hf Hf O O Hf Hf O O Hf Hf O Hf O O Hf O O O O O O O O Hf O Hf O Hf O O O O O O Hf O O O Hf Hf Hf Dy O O Ti O O Ti O O O O O Ti Dy O O Dy Ti O O Dy O", "tags": "0011100001111100010101111001100101010111011010111111001101100000000000111122222221121211112122221211111121212222222221211112222111221212111121111111111111111111111111", "positions_angstrom": [[10.264, 2.8, 5.293], [2.263, 7.018, 6.838], [2.393, 2.58, 10.426], [7.709, 9.466, 18.965], [3.638, 7.114, 10.806], [3.798, 2.827, 8.082], [10.419, 5.594, 7.333], [8.931, 3.667, 5.802], [3.517, 6.931, 5.834], [5.985, 4.468, 10.578], [4.674, 1.246, 9.988], [3.836, 2.606, 9.673], [5.528, 7.354, 16.373], [5.563, 9.17, 10.488], [2.628, 7.058, 8.418], [5.298, 7.05, 7.658], [6.586, 6.3, 8.25], [6.219, 1.478, 17.791], [7.691, 7.498, 8.316], [9.182, 6.734, 10.473], [1.378, 5.684, 6.654], [10.387, 6.226, 11.441], [4.378, 8.501, 11.384], [0.723, 0.021, 11.028], [1.25, 8.236, 10.255], [4.754, 1.205, 6.141], [3.985, 2.627, 6.478], [7.22, 0.695, 10.142], [1.844, 9.239, 13.35], [5.816, 10.239, 8.112], [1.142, 0.468, 5.923], [3.044, 5.876, 14.916], [9.658, 3.0, 8.363], [0.222, 7.179, 12.658], [2.437, 2.69, 5.93], [3.258, 9.66, 11.218], [10.167, 6.987, 8.11], [6.383, 5.969, 16.31], [6.96, 3.326, 10.019], [4.555, 1.657, 14.444], [7.506, 3.908, 5.016], [1.296, 5.804, 10.607], [5.8, 0.088, 9.696], [3.308, 9.922, 7.233], [9.745, 4.851, 12.046], [5.055, 7.336, 6.071], [0.451, 9.543, 9.752], [9.071, 7.607, 9.131], [6.304, 5.821, 9.761], [5.988, 5.155, 14.949], [9.402, 9.148, 9.502], [7.877, 2.11, 10.604], [1.452, 8.335, 6.329], [1.031, 9.946, 8.33], [2.231, 6.991, 9.978], [4.476, 3.966, 10.287], [5.306, 8.948, 5.847], [6.046, 4.717, 12.179], [5.933, 5.177, 17.746], [5.923, 6.235, 5.206], [10.247, 4.506, 8.515], [1.723, 9.815, 6.908], [6.281, 4.722, 5.777], [6.855, 5.044, 7.266], [4.933, 3.802, 5.849], [8.547, 2.899, 7.185], [9.44, 5.187, 6.112], [0.447, 2.175, 7.778], [0.943, 2.064, 6.208], [4.836, 10.209, 6.806], [1.96, 10.144, 12.026], [10.132, 4.226, 13.474], [4.465, 0.078, 16.477], [9.719, 5.378, 16.257], [0.68, 6.464, 23.921], [0.675, 8.905, 23.983], [9.429, 2.518, 23.56], [2.426, 6.513, 21.962], [4.175, 6.462, 23.919], [2.427, 1.265, 21.978], [2.426, 7.759, 23.551], [2.4, 4.0, 15.282], [9.49, 1.405, 15.638], [9.426, 9.238, 22.169], [5.544, 3.284, 19.543], [5.928, 2.517, 23.56], [8.704, 10.498, 18.147], [5.952, 1.299, 19.759], [6.86, 2.113, 15.495], [2.434, 6.659, 19.852], [5.923, 6.517, 21.962], [2.749, 2.845, 18.858], [0.679, 5.1, 22.444], [2.426, 3.983, 22.163], [7.677, 8.906, 23.984], [0.677, 3.662, 23.979], [7.626, 10.472, 20.322], [9.426, 7.761, 23.553], [10.181, 2.093, 18.022], [9.871, 5.334, 18.303], [8.363, 8.06, 19.27], [6.17, 9.396, 18.514], [0.843, 3.992, 16.644], [9.56, 6.603, 19.819], [4.177, 10.352, 22.46], [0.693, 7.721, 19.226], [9.429, 6.513, 21.966], [0.872, 3.919, 18.708], [7.678, 10.353, 22.463], [5.928, 3.988, 22.165], [7.678, 1.22, 23.937], [2.427, 2.515, 23.561], [0.677, 10.352, 22.461], [9.43, 3.983, 22.161], [7.68, 5.1, 22.442], [0.68, 1.218, 23.937], [4.175, 8.904, 23.981], [1.364, 8.681, 17.452], [4.178, 1.218, 23.936], [8.885, 4.166, 14.512], [4.011, 5.412, 20.232], [2.876, 8.515, 16.108], [4.156, 0.46, 20.166], [5.928, 9.242, 22.173], [7.68, 3.662, 23.975], [5.927, 1.269, 21.978], [5.926, 7.76, 23.551], [0.717, 9.882, 15.918], [8.166, 1.831, 17.035], [0.302, 7.132, 16.37], [4.176, 5.099, 22.444], [2.426, 9.238, 22.17], [7.914, 2.449, 19.595], [9.428, 1.264, 21.98], [7.893, 5.248, 20.173], [7.675, 6.465, 23.915], [2.39, 5.396, 18.255], [2.236, 1.119, 19.8], [0.785, 5.338, 20.347], [3.214, 8.162, 18.68], [4.176, 3.661, 23.977], [9.594, 1.249, 19.859], [4.6, 8.77, 17.326], [4.131, 4.322, 18.482], [2.951, 0.046, 14.808], [8.14, 3.811, 17.342], [7.956, 6.3, 16.313], [5.102, 1.844, 16.078], [0.468, 2.899, 13.086], [4.769, 8.028, 12.865], [7.238, 4.114, 18.937], [1.734, 0.16, 18.068], [4.026, 3.46, 16.514], [1.912, 1.857, 15.498], [3.057, 3.849, 13.251], [0.629, 2.538, 20.219], [2.074, 2.743, 12.226], [1.383, 7.352, 14.44], [9.261, 2.314, 9.758], [0.602, 5.14, 14.446], [7.012, 3.338, 13.716], [0.547, 1.119, 16.47], [0.592, 10.464, 20.381], [7.963, 2.244, 12.184], [4.6, 5.923, 13.402], [2.439, 1.045, 12.745]]}, "structure_after_r2SCAN": {"cell_angstrom": [10.5, 10.5, 29.0], "elements": "O Si O Si O O Si Si O Si O Si O O O O Si O O O O Si Si O O O Si O O O O O Si O O O O Si O O O O Si O O Si Si Si O O O Si O O Si O O O O O O Si Si O O O O O Si Si Si Si O Hf O O Hf O O O Hf Hf O O O Hf O Hf O Hf O O Hf O O O O Hf O O O O O Hf Hf O O Hf Hf O O Hf Hf O Hf O O Hf O O O O O O O O Hf O Hf O Hf O O O O O O Hf O O O Hf Hf Hf Dy O O Ti O O Ti O O O O O Ti Dy O O Dy Ti O O Dy O", "tags": "0011100001111100010101111001100101010111011010111111001101100000000000111122222221121211112122221211111121212222222221211112222111221212111121111111111111111111111111", "positions_angstrom": [[10.264, 2.8, 5.293], [2.263, 7.018, 6.838], [2.405, 2.584, 10.423], [7.778, 9.597, 18.97], [3.636, 7.14, 10.81], [3.798, 2.827, 8.082], [10.419, 5.594, 7.333], [8.931, 3.667, 5.802], [3.517, 6.931, 5.834], [5.992, 4.47, 10.578], [4.685, 1.256, 9.992], [3.846, 2.61, 9.669], [5.626, 7.472, 16.339], [5.565, 9.188, 10.484], [2.628, 7.058, 8.418], [5.298, 7.05, 7.658], [6.586, 6.3, 8.25], [6.294, 1.61, 17.808], [7.691, 7.498, 8.316], [9.191, 6.76, 10.483], [1.378, 5.684, 6.654], [10.408, 6.26, 11.438], [4.374, 8.531, 11.374], [0.736, 0.038, 11.028], [1.249, 8.243, 10.249], [4.754, 1.205, 6.141], [3.985, 2.627, 6.478], [7.227, 0.701, 10.152], [1.878, 9.318, 13.367], [5.816, 10.239, 8.112], [1.142, 0.468, 5.923], [3.124, 5.948, 14.911], [9.658, 3.0, 8.363], [0.308, 7.2, 12.646], [2.437, 2.69, 5.93], [3.255, 9.688, 11.209], [10.167, 6.987, 8.11], [6.472, 6.083, 16.295], [6.966, 3.327, 10.027], [4.587, 1.797, 14.439], [7.506, 3.908, 5.016], [1.302, 5.807, 10.594], [5.808, 0.1, 9.693], [3.308, 9.922, 7.233], [9.755, 4.902, 12.073], [5.055, 7.336, 6.071], [0.457, 9.554, 9.756], [9.075, 7.617, 9.127], [6.307, 5.823, 9.761], [6.082, 5.253, 14.942], [9.408, 9.159, 9.5], [7.888, 2.115, 10.61], [1.452, 8.335, 6.329], [1.031, 9.946, 8.33], [2.233, 7.003, 9.976], [4.484, 3.969, 10.289], [5.306, 8.948, 5.847], [6.065, 4.726, 12.177], [6.013, 5.301, 17.728], [5.923, 6.235, 5.206], [10.247, 4.506, 8.515], [1.723, 9.815, 6.908], [6.281, 4.722, 5.777], [6.855, 5.044, 7.266], [4.933, 3.802, 5.849], [8.547, 2.899, 7.185], [9.44, 5.187, 6.112], [0.447, 2.175, 7.778], [0.943, 2.064, 6.208], [4.836, 10.209, 6.806], [1.98, 10.203, 12.031], [10.194, 4.293, 13.493], [4.555, 0.182, 16.449], [9.81, 5.497, 16.255], [0.778, 6.636, 23.928], [0.772, 9.077, 23.989], [9.527, 2.69, 23.566], [2.523, 6.685, 21.969], [4.273, 6.634, 23.926], [2.524, 1.437, 21.985], [2.523, 7.931, 23.558], [2.481, 4.078, 15.28], [9.563, 1.516, 15.645], [9.524, 9.41, 22.176], [5.627, 3.425, 19.549], [6.026, 2.689, 23.567], [8.769, 10.628, 18.145], [6.041, 1.448, 19.773], [6.92, 2.205, 15.493], [2.535, 6.804, 19.853], [6.021, 6.689, 21.968], [2.835, 2.988, 18.875], [0.777, 5.272, 22.451], [2.524, 4.155, 22.169], [7.775, 9.078, 23.991], [0.775, 3.834, 23.985], [7.711, 10.605, 20.324], [9.524, 7.933, 23.559], [10.246, 2.22, 18.026], [9.962, 5.468, 18.3], [8.459, 8.203, 19.286], [6.242, 9.508, 18.514], [0.945, 4.114, 16.659], [9.656, 6.74, 19.818], [4.274, 10.524, 22.467], [0.783, 7.849, 19.204], [9.527, 6.685, 21.972], [0.965, 4.064, 18.716], [7.776, 10.525, 22.469], [6.026, 4.16, 22.172], [7.776, 1.392, 23.944], [2.525, 2.687, 23.567], [0.774, 10.524, 22.468], [9.528, 4.155, 22.167], [7.778, 5.272, 22.448], [0.778, 1.39, 23.944], [4.273, 9.076, 23.987], [1.463, 8.796, 17.439], [4.276, 1.39, 23.942], [8.957, 4.226, 14.541], [4.105, 5.564, 20.235], [2.959, 8.625, 16.091], [4.244, 0.617, 20.183], [6.026, 9.414, 22.179], [7.778, 3.834, 23.982], [6.025, 1.441, 21.985], [6.024, 7.932, 23.558], [0.812, 10.012, 15.926], [8.233, 1.947, 17.035], [0.395, 7.246, 16.35], [4.274, 5.271, 22.45], [2.524, 9.41, 22.176], [7.994, 2.588, 19.619], [9.526, 1.436, 21.986], [7.991, 5.389, 20.174], [7.773, 6.637, 23.922], [2.484, 5.537, 18.266], [2.329, 1.26, 19.801], [0.88, 5.493, 20.354], [3.313, 8.291, 18.668], [4.274, 3.833, 23.983], [9.679, 1.385, 19.862], [4.692, 8.877, 17.298], [4.219, 4.457, 18.486], [2.99, 0.142, 14.814], [8.222, 3.926, 17.357], [8.047, 6.406, 16.305], [5.165, 1.95, 16.066], [0.528, 2.967, 13.104], [4.779, 8.076, 12.857], [7.326, 4.247, 18.945], [1.823, 0.285, 18.078], [4.091, 3.568, 16.53], [1.973, 1.964, 15.499], [3.11, 3.918, 13.239], [0.712, 2.681, 20.214], [2.124, 2.811, 12.221], [1.476, 7.418, 14.425], [9.266, 2.315, 9.758], [0.674, 5.216, 14.445], [7.095, 3.412, 13.709], [0.616, 1.238, 16.486], [0.681, 10.616, 20.388], [7.998, 2.258, 12.19], [4.681, 5.988, 13.406], [2.484, 1.104, 12.741]]}, "notes_on_the_results": {"known_limit": "Where our DFT code holds a lanthanide's 4f shell in the core, it uses pslibrary's PAW files with an added f projector. That projector was set by agreement with VASP, so a repeat in VASP isn't wholly independent. "}, "run_times": ["melt and quench of 2 cells with the learned potential PET-MAD, 64 runs (166 atoms): 2,446 to 5,198 s each on 4 vCPUs (AMD EPYC, Intel Xeon).", "r²SCAN relaxation in our DFT code, 127 runs (166 atoms): 114 to 1,018 s each on 16 vCPUs (AMD EPYC, Intel Xeon).", "HSE06 single point in our DFT code, 4 runs (166 atoms): 541 to 1,932 s each on 16 vCPUs (AMD EPYC, Intel Xeon)."]}